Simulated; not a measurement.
{"formula": "Y2Rh5As2", "space_group": "P4/mmm", "property": "plasma frequency and Fermi velocity", "method": {"name": "r²SCAN", "program": "The DFT code and BoltzTraP2 26.3.1", "known_error": "In our tests on 28 metals, its plasma frequencies missed the measured ones by 13% in the median and were mostly too high, most of all in the magnets Fe and FeSn, at 1.7 and 2.6 times the measured."}, "notes": ["BoltzTraP2 interpolated the bands from 846 irreducible k-points. The sums over the Fermi surface are at 300 K, without spin–orbit coupling. The plasma frequency is Drude's, unscreened. All electrons are taken to have one mean free path λ, which isn't calculated. Correlations that make electrons heavier are left out."], "structure": {"cell": {"a": 4.18, "c": 8.798}, "sites": [["Y", "1a", 0, 0, 0], ["Y", "1b", 0, 0, 0.5], ["Rh", "1c", 0.5, 0.5, 0], ["Rh", "4i", 0, 0.5, 0.2308], ["As", "2h", 0.5, 0.5, 0.3541]], "relaxed_in": "r²SCAN", "starting_structure": "a calculated one from the Alexandria database"}, "values": {"plasma_frequency_eV": 3.2, "rms_fermi_velocity_1e5_m_per_s": 3.74, "resistivity_times_mean_free_path_1e-16_ohm_m2": 20.9, "lowest_plasma_frequency_eV": 3.06, "highest_plasma_frequency_eV": 3.27, "resistivity_times_mean_free_path_along_best_axis_1e-16_ohm_m2": 19.1, "resistivity_times_mean_free_path_along_worst_axis_1e-16_ohm_m2": 25.5}, "ground_state": {"method": "r²SCAN", "program": "dft", "energy_above_hull_meV_per_atom": 48, "magnetic_order": "none"}, "notes_on_the_results": {"notes": ["The plasma frequency is 3.27 eV in the ab plane and 3.06 along c, with a root mean square of 3.20. On their own k-mesh, these sums have 0.48 states per eV and atom at the Fermi level.", "The resistivity times λ is 19.1 × 10⁻¹⁶ Ω m² in the ab plane and 25.5 along c, with a harmonic mean of 20.9."]}, "run_times": {"this_property": ["r²SCAN single point with band energies, 2 runs (9 atoms, 294 k-points): 15 s (bands at 60 k-points) and 20 s (bands at 135 k-points) on 4 vCPUs (AMD EPYC).", "r²SCAN single point with band energies, 5 runs (9 atoms, 294 k-points): from 12 s (bands at 324 k-points) to 18 s (bands at 320 k-points) on 16 vCPUs (AMD EPYC), summing to 81 s.", "BoltzTraP2, band interpolation and Boltzmann transport, 4 runs (9 atoms, 7 bands): from 4 s (60 irreducible k-points) to 9 s (846 irreducible k-points) on 4 vCPUs (AMD EPYC), summing to 22 s.", "Together these used 25 vCPU-minutes."]}}